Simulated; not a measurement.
{"formula": "IrIn3", "space_group": "Pnma", "property": "phonon spectrum", "method": {"name": "harmonic phonons by finite displacements in r²SCAN", "program": "The DFT code for the forces and phonopy 4.13 for the interpolation, with our own scripts for the force constants and sums", "known_error": "In our tests on crystals that r²SCAN makes metals without moments, the entropy at 298 K was typically 2% from the measured one and at worst 13% too low (13 crystals), the highest optical frequency at Γ, without any longitudinal shift, typically 4% and at worst 14% (14), and the zone's boundary wasn't tested."}, "notes": ["The force constants are from frozen waves at 8 distinct wavevectors, on a superlattice that is at least 10 Å across.", "The electrons are smeared by 0.15 eV, which weakens any anomaly that comes from the Fermi surface.", "The sums over the modes are given whether or not the crystal survives to each temperature, and leave out anharmonicity, thermal expansion and the electrons' part.", "The k-points can move a metal's low modes far: in our tests a denser mesh raised one by half in one metal, and made a large imaginary one real in another.", "An instability that the Fermi surface causes between the calculated wavevectors could be missed, as could a weak one to a uniform strain.", "The Debye temperature is that of a Debye spectrum with the same mean frequency, and can lie far from the usual one, which rests on the sound waves.", "The dispersion's lines are in the reciprocal axes of the conventional cell, and run from Γ up to the wave that doubles the primitive cell. A point with * is interpolated, which is least sure for the lowest branches, and can make a real mode imaginary.", "Wavevectors q are in the reciprocal axes of the conventional cell.", "The values leave out spin–orbit coupling."], "structure": {"cell": {"a": 7.494, "b": 8.349, "c": 5.345}, "sites": [["Ir", "4c", 0.1281, 0.25, 0.0625], ["In", "4c", 0.4913, 0.25, 0.918], ["In", "8d", 0.1687, 0.5537, 0.8634]], "relaxed_in": "r²SCAN", "starting_structure": "a calculated one from the Materials Project"}, "values": {"has_imaginary_modes": false, "highest_frequency_cm-1": 200, "optical_frequencies_at_gamma_cm-1": [45, 53, 56, 63, 67, 69, 71, 79, 80, 82, 83, 83, 87, 87, 92, 92, 93, 94, 102, 104, 111, 115, 117, 117, 121, 122, 123, 126, 128, 129, 129, 134, 140, 147, 151, 153, 155, 157, 158, 170, 182, 183, 188, 195, 200], "frequencies_at_zone_boundary_cm-1": {"q = (1/2, 0, 0)": [37, 37, 46, 46, 52, 52, 66, 66, 72, 72, 74, 74, 78, 78, 84, 84, 85, 85, 91, 91, 98, 98, 98, 98, 114, 114, 121, 121, 122, 122, 129, 129, 131, 131, 140, 140, 152, 152, 153, 153, 159, 159, 174, 174, 189, 189, 197, 197], "q = (0, 1/2, 0)": [38, 38, 42, 42, 54, 54, 66, 66, 71, 71, 72, 72, 79, 79, 84, 84, 89, 89, 94, 94, 100, 100, 103, 103, 103, 103, 116, 116, 118, 118, 132, 132, 138, 138, 139, 139, 148, 148, 157, 157, 160, 160, 167, 167, 189, 189, 198, 198], "q = (1/2, 1/2, 0)": [50, 50, 50, 50, 55, 55, 55, 55, 75, 75, 75, 75, 81, 81, 81, 81, 94, 94, 94, 94, 103, 103, 103, 103, 110, 110, 110, 110, 122, 122, 122, 122, 142, 142, 142, 142, 150, 150, 150, 150, 164, 164, 164, 164, 195, 195, 195, 195], "q = (1/2, 0, 1/2)": [50, 50, 52, 52, 67, 67, 72, 72, 72, 72, 73, 73, 74, 74, 79, 79, 89, 89, 99, 99, 100, 100, 107, 107, 109, 109, 115, 115, 121, 121, 126, 126, 127, 127, 142, 142, 148, 148, 160, 160, 174, 174, 180, 180, 185, 185, 189, 189], "q = (0, 0, 1/2)": [53, 53, 54, 54, 59, 59, 64, 64, 68, 68, 78, 78, 89, 89, 91, 91, 92, 92, 97, 97, 98, 98, 100, 100, 103, 103, 106, 106, 115, 115, 124, 124, 135, 135, 144, 144, 149, 149, 159, 159, 167, 167, 185, 185, 186, 186, 189, 189], "q = (0, 1/2, 1/2)": [54, 54, 59, 59, 64, 64, 65, 65, 67, 67, 69, 69, 79, 79, 85, 85, 92, 92, 96, 96, 100, 100, 101, 101, 107, 107, 109, 109, 126, 126, 127, 127, 133, 133, 137, 137, 153, 153, 153, 153, 169, 169, 180, 180, 189, 189, 193, 193], "q = (1/2, 1/2, 1/2)": [55, 55, 55, 55, 66, 66, 66, 66, 69, 69, 69, 69, 74, 74, 74, 74, 93, 93, 93, 93, 103, 103, 103, 103, 115, 115, 115, 115, 122, 122, 122, 122, 135, 135, 135, 135, 156, 156, 156, 156, 171, 171, 171, 171, 190, 190, 190, 190]}, "dispersion_cm-1": {"(ζ, 0, 0)": {"ζ = 0": [0, 0, 0, 45, 53, 56, 63, 67, 69, 71, 79, 80, 82, 83, 83, 87, 87, 92, 92, 93, 94, 102, 104, 111, 115, 117, 117, 121, 122, 123, 126, 128, 129, 129, 134, 140, 147, 151, 153, 155, 157, 158, 170, 182, 183, 188, 195, 200], "ζ = 1/4*": [18, 24, 40, 47, 52, 54, 62, 65, 67, 73, 74, 76, 77, 82, 85, 87, 89, 90, 90, 95, 97, 99, 102, 106, 112, 118, 118, 119, 120, 123, 127, 128, 129, 131, 135, 144, 146, 152, 154, 155, 157, 158, 171, 179, 185, 192, 193, 200], "ζ = 1/2": [37, 37, 46, 46, 52, 52, 66, 66, 72, 72, 74, 74, 78, 78, 84, 84, 85, 85, 91, 91, 98, 98, 98, 98, 114, 114, 121, 121, 122, 122, 129, 129, 131, 131, 140, 140, 152, 152, 153, 153, 159, 159, 174, 174, 189, 189, 197, 197]}, "(0, ζ, 0)": {"ζ = 0": [0, 0, 0, 45, 53, 56, 63, 67, 69, 71, 79, 80, 82, 83, 83, 87, 87, 92, 92, 93, 94, 102, 104, 111, 115, 117, 117, 121, 122, 123, 126, 128, 129, 129, 134, 140, 147, 151, 153, 155, 157, 158, 170, 182, 183, 188, 195, 200], "ζ = 1/4*": [20, 22, 41, 47, 50, 58, 58, 63, 69, 69, 75, 78, 79, 82, 86, 87, 87, 91, 94, 96, 96, 97, 101, 110, 111, 113, 116, 118, 119, 120, 128, 131, 133, 134, 137, 141, 146, 151, 154, 156, 157, 159, 167, 178, 185, 190, 196, 200], "ζ = 1/2": [38, 38, 42, 42, 54, 54, 66, 66, 71, 71, 72, 72, 79, 79, 84, 84, 89, 89, 94, 94, 100, 100, 103, 103, 103, 103, 116, 116, 118, 118, 132, 132, 138, 138, 139, 139, 148, 148, 157, 157, 160, 160, 167, 167, 189, 189, 198, 198]}, "(0, 0, ζ)": {"ζ = 0": [0, 0, 0, 45, 53, 56, 63, 67, 69, 71, 79, 80, 82, 83, 83, 87, 87, 92, 92, 93, 94, 102, 104, 111, 115, 117, 117, 121, 122, 123, 126, 128, 129, 129, 134, 140, 147, 151, 153, 155, 157, 158, 170, 182, 183, 188, 195, 200], "ζ = 1/4*": [32, 36, 50, 55, 56, 57, 60, 62, 65, 70, 76, 77, 80, 83, 88, 89, 92, 96, 97, 98, 99, 100, 100, 107, 109, 109, 110, 110, 117, 120, 125, 129, 129, 136, 137, 144, 145, 152, 153, 160, 161, 170, 177, 179, 181, 189, 193, 198], "ζ = 1/2": [53, 53, 54, 54, 59, 59, 64, 64, 68, 68, 78, 78, 89, 89, 91, 91, 92, 92, 97, 97, 98, 98, 100, 100, 103, 103, 106, 106, 115, 115, 124, 124, 135, 135, 144, 144, 149, 149, 159, 159, 167, 167, 185, 185, 186, 186, 189, 189]}}, "density_of_states": {"bin_width_cm-1": 20, "percent_of_modes": [0, 1, 10, 17, 17, 15, 12, 11, 7, 9, 0]}, "mean_frequency_cm-1": 112, "mean_frequency_by_element_cm-1": {"Ir": 110, "In": 112}, "debye_temperature_of_the_mean_frequency_K": 214, "widest_gap_cm-1": 0, "zero_point_energy_meV_per_atom": 20.8, "vibrational_free_energy_meV_per_atom": {"50 K": 20, "100 K": 13, "200 K": -14, "298 K": -53, "600 K": -216, "1000 K": -493}, "vibrational_entropy_J_per_K_mol_atoms": {"50 K": 6.6, "100 K": 17.9, "200 K": 33.2, "298 K": 42.7, "600 K": 59.9, "1000 K": 72.6}, "isochoric_heat_capacity_J_per_K_mol_atoms": {"50 K": 12.0, "100 K": 19.9, "200 K": 23.5, "298 K": 24.3, "600 K": 24.8, "1000 K": 24.9}, "isochoric_specific_heat_at_298_K_J_per_g_K": 0.181, "mean_on_site_force_constant_N_per_m": {"Ir": 156, "In": 98}, "rms_displacement_along_one_axis_at_298_K_Å": {"Ir": 0.075, "In": 0.095}, "rms_displacement_along_one_axis_at_0_K_Å": {"Ir": 0.031, "In": 0.04}, "rms_displacement_by_axis_at_298_K_Å": {"Ir": {"a": 0.075, "b": 0.068, "c": 0.082}, "In": {"a": 0.094, "b": 0.093, "c": 0.097}}}, "ground_state": {"method": "r²SCAN", "program": "dft", "energy_above_hull_meV_per_atom": 0, "magnetic_order": "none"}, "notes_on_the_results": {"notes": ["The zone's boundary is listed only where a wave doubles the cell. The softest mode there has 68% of its kinetic energy on In and 32% on Ir, and moves the atoms mostly along c. In moves furthest.", "The spectrum has no gap wider than 6 cm⁻¹."]}, "run_times": {"this_property": ["r²SCAN single point (16 atoms, 128 k-points): 21 s on 4 vCPUs (AMD EPYC).", "r²SCAN single point, 59 runs: from 25 s (16 atoms, 128 k-points) to 99 s (32 atoms, 64 k-points) on 16 vCPUs (AMD EPYC), summing to 50 min.", "phonopy, phonon spectrum and thermal properties from given force constants (16 atoms): 2 s on 4 vCPUs (AMD EPYC).", "phonopy, phonon density of states from given force constants (16 atoms): 2 s on 4 vCPUs (AMD EPYC).", "phonopy, phonon dispersion from given force constants (16 atoms): 1 s on 4 vCPUs (AMD EPYC).", "Together these used 13 vCPU-hours."]}}